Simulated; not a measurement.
{"formula": "FeGe", "space_group": "P2_12_12_1", "property": "relaxed structure and ground state", "method": {"name": "r²SCANh", "program": "dft", "in_general": "The crystal is relaxed with density functional theory in a plane-wave PAW code, using r²SCANh, a hybrid of r²SCAN with a tenth of exact exchange, with spin. DFT starts from a learned potential's guess (PET-MAD or PET-OMat) where that lies near the starting structure, and from the starting structure too where the guess goes far. A few collinear magnetic orders are tried wherever a moment survives, and the relaxation keeps the starting symmetry unless such an order lowers it. All this is at 0 K, for perfectly ordered crystals, without zero-point energy, spin–orbit coupling, a Hubbard U or long-range dispersion forces. Here r²SCAN relaxes each crystal first and searches its magnetic orders. r²SCANh then relaxes it again on a coarser k-mesh, and its energy is corrected to the usual mesh by the change that r²SCAN shows between the two. That leaves an error of about 2 meV per atom in an insulator, and up to 20 in a metal. Where both functionals give a crystal no moments and a gap of over 0.15 eV, and r²SCAN shows that the coarser mesh displaces its structure, that is corrected in the same way.", "caveats": ["In a magnetic alloy or element, r²SCANh has several states of the d orbitals, and one of lower symmetry may lie below this one. In our tests in HSE06 one did in four of eight such metals, by 0.04 to 0.21 eV per atom. Opposed spins can themselves lower the symmetry and reach such a state, so the difference between the two orders may be off by as much."]}, "notes": ["In a magnetic alloy or element, r²SCANh has several states of the d orbitals, and one of lower symmetry may lie below this one. In our tests in HSE06 one did in four of eight such metals, by 0.04 to 0.21 eV per atom. Opposed spins can themselves lower the symmetry and reach such a state, so the difference between the two orders may be off by as much.", "r²SCANh began from r²SCAN's result, and ran on a coarser k-mesh. Its energy is corrected to the usual mesh by the change that r²SCAN shows between the two, which in a metal leaves it uncertain by 5 to 20 meV per atom."], "structure": {"cell": {"a": 4.694, "b": 4.782, "c": 4.844}, "sites": [["Fe", "4a", 0.1109, 0.1306, 0.0992], ["Ge", "4a", 0.086, 0.6115, 0.9153]], "relaxed_in": "r²SCANh", "starting_structure": "a measured one from the Crystallography Open Database", "before_relaxation": {"space_group": "P2_13", "cell": {"a": 4.689}, "sites": [["Fe", "4a", 0.115, 0.115, 0.115], ["Ge", "4a", 0.408, 0.408, 0.408]]}}, "values": {"volume_Å3_per_atom": 13.59, "density_g_per_cm3": 7.85, "formation_energy_eV_per_atom": 0.163, "band_gap_eV": 0.0, "magnetic_order": "antiferromagnetic", "net_spin_moment_μB_per_formula_unit": 0.0, "largest_atomic_spin_moment_μB": 2.72}, "measured": ["Measured at an unlisted temperature, in space group P2_13: a = 4.689 Å (Lebech et al., Journal of Physics: Condensed Matter 1, 6105, 1989; COD 1524803). The relaxed volume is 5.5% larger. The relaxed crystal is less symmetric than the measured one: its cell's shape differs by strains of up to 1.7%, and its atoms are displaced by up to 0.11 Å."], "notes_on_the_results": {"notes": ["Relaxed FeGe: space group P2_12_12_1, 8 atoms in the primitive cell, 13.59 Å³ per atom, 7.85 g/cm³", "The crystal began in space group P2_13 with 8 atoms in the primitive cell, and lost some of that symmetry.", "Neighbours: Fe has 7 Ge at 2.43 to 2.72 Å and 6 Fe (2 at 2.78, 2 at 2.99 and 2 at 3.02 Å). Ge has 7 Fe at 2.43 to 2.72 Å and 2 Ge at 2.82 Å.", "Formation energy: 0.163 eV per atom, from ferromagnetic bcc Fe (space group Im-3m) and Ge (space group Fd-3m).", "Magnetism: undecided, since r²SCANh can't rank its best parallel and opposed orders. The results here are for the one that is antiferromagnetic, with no net moment. Spins are parallel out to 2.78 Å, and opposed in all of the Fe–Fe pairs at 2.99 Å and in all at 3.02 Å. The spins form alternating (100) layers, 1.0 to 1.3 Å apart. The moments within atomic spheres, whose radii are about 0.4 of each atom's shortest bond and so grow with it, are Fe ±2.72 μB. r²SCAN searched the magnetic orders from 15 collinear starts, and its best with opposed spins was then relaxed in r²SCANh, as were parallel spins. In r²SCANh it lies 30 meV per Fe below them, give or take 40 on these k-meshes, which is too little to rank them. The order that can't be ranked against this one has a net moment. In r²SCAN itself, the best order with opposed spins lies 16.3 meV per Fe below parallel spins.", "r²SCAN had relaxed the crystal to 13.16 Å³ per atom.", "Band gap (r²SCANh): none, so it is a metal."]}, "run_times": {"this_calculation": ["r²SCAN single point, 11 runs (8 atoms): from 7 s to 35 s (both of those: 250 k-points, spin-polarised, light settings) on 4 vCPUs, summing to 3.0 min.", "r²SCAN single point, 16 runs (spin-polarised): from 10 s (8 atoms, 432 k-points, light settings) to 42 s (16 atoms, 432 k-points) on 16 vCPUs, summing to 5.5 min.", "r²SCAN relaxation, 5 runs (spin-polarised): from 13 s (8 atoms, 432 k-points, 7 steps) to 70 s (16 atoms, 180 k-points, 8 steps) on 16 vCPUs (AMD EPYC), summing to 3.5 min.", "r²SCANh single point, 6 runs (8 atoms, 108 k-points, spin-polarised): 68 s to 6.8 min each on 16 vCPUs, summing to 16 min.", "r²SCANh relaxation, 2 runs (8 atoms, 108 k-points, spin-polarised): 2.9 min (4 steps) and 11 min (5 steps) on 16 vCPUs (AMD EPYC).", "Together these used 11 vCPU-hours."]}}